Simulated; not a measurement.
{"formula": "LiNiTc2O8", "space_group": "P-3m1", "property": "magnetic ordering temperature, exchange couplings and magnons", "method": {"name": "r²SCAN linear response, with a classical Monte Carlo", "program": "The DFT code and UppASD 6.0.2"}, "notes": ["The spins are turned slightly, with all the electrons free to relax, and the energy is mapped on E = −Σ J e·e over pairs of unit vectors, so a positive J favours parallel spins.", "The response leaves out the U with which the crystal was relaxed.", "The Curie–Weiss temperature is much rougher than an ordering temperature, and can have the wrong sign where couplings compete.", "A coupling's neighbours are the number of such pairs that an atom of its first site has, on average.", "The remaining notes are on the crystal's structure and ground state.", "r²SCAN+U can choose the wrong magnetic order, or give one to a crystal that really has none."], "caution": "Some of these results are doubtful; see the notes after them.", "values": {"curie_temperature_K": 132, "mean_field_temperature_K": 214, "curie_weiss_temperature_K": 214, "model_keeps_the_order": true, "magnon_bandwidth_meV": 159, "spin_wave_stiffness_meV_Å2": 310, "exchange_stiffness_pJ_per_m": 0.82, "mean_spins_with_what_they_induce_μB": {"Ni": 1.0}, "chief_couplings": [{"pair": "Ni–Ni", "distance_Å": 5.36, "neighbours": 2, "J_meV": 0.07}, {"pair": "Ni–Ni", "distance_Å": 5.73, "neighbours": 6, "J_meV": 8.6}, {"pair": "Ni–Ni", "distance_Å": 7.84, "neighbours": 12, "J_meV": 0.05}, {"pair": "Ni–Ni", "distance_Å": 9.92, "neighbours": 6, "J_meV": 0.5}]}, "structure": {"cell": {"a": 5.729, "c": 5.359}, "sites": [["Li", "1a", 0, 0, 0], ["Ni", "1b", 0, 0, 0.5], ["Tc", "2d", "1/3", "2/3", 0.3392], ["O", "2d", "1/3", "2/3", 0.6548], ["O", "6i", 0.162, 0.838, 0.2548]], "relaxed_in": "r²SCAN+U (U = 2.4 eV on Ni)", "starting_structure": "a calculated one from the Alexandria database"}, "ground_state": {"method": "r²SCAN+U", "program": "dft", "energy_above_hull_meV_per_atom": 115, "magnetic_order": "ferromagnetic"}, "notes_on_the_results": {"notes": ["An oxide or a halide without a gap is often a false metal, whose couplings can be far from the real crystal's.", "In this calculation it is a metal. The moment on Tc (0.25 μB) counts as induced, and not as a spin. Induced moments are by Hirshfeld's partitioning.", "All of one atom's couplings add up to: Ni +55.3 meV. The model fades them out between 12 and 24 Å, and each sum is of the faded ones, though the chief couplings are given whole. Pairs that the crystal's symmetry relates have different couplings in this order, which no Heisenberg model on a rigid lattice would give. One cause may be that the order strains the cell, so that the pairs' lengths differ from those listed by up to 0.05 Å. The couplings are therefore averaged for all but the magnons, and then add up to: Ni +55.3 meV.", "In the model this order is stable against every small turn, so no spiral, canting or other order lies lower.", "Moments this small change their size as they turn, which the model leaves out, so the temperatures may be wrong by a factor of two or more.", "The magnons are from linear spin-wave theory without anisotropy. Their stiffness is the geometric mean of three principal values that run from 31 to 1000 meV Å². The higher magnons would be broadened by the electrons' spin flips. The model holds these small moments at a fixed size, so its magnons may be far off.", "The response is on a k-mesh of 675 points, with a smearing of 0.1 eV.", "A metal's distant couplings converge slowly. In our test on 142 metals of up to 16 atoms, by the force theorem, a k-mesh 1.5 times as fine, with the couplings faded out by 36 Å, changed the mean-field temperature by a median 1%. It changed those stiffnesses and magnon speeds that we would give as values by a median 3%, and one in ten by over 14%, and it reversed the order's stability against small turns in 9 of the metals.", "The remaining notes are on the crystal's structure and ground state.", "A distortion to a lower symmetry strains the crystal by up to 0.6% and shifts atoms by up to 0.02 Å, which is averaged out in the structure that is given.", "The ground state's Fermi level lies about 0.2 eV above a gap of about 2.5 eV, with 1 electron between them for every 12 atoms.", "The crystal comes out as a metal with its U, which suits insulators: a U favours moments, and an order of charges or orbitals that would open a gap can be missed."]}, "run_times": {"this_property": ["r²SCAN single point (12 atoms, 90 k-points, spin-polarised, light settings): 46 s on 4 vCPUs (Intel Xeon).", "r²SCAN single point with exchange couplings (12 atoms, 675 k-points, spin-polarised): 3.8 min on 8 vCPUs (Intel Xeon).", "UppASD, classical Heisenberg Monte Carlo temperature scan with the model's ground state and spin waves (1 spin and 196 couplings per cell, supercells of some thousands of spins): 2.0 min on 2 vCPUs (AMD EPYC).", "Together these used 38 vCPU-minutes."]}}